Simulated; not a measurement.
{"fragment": "Br2", "formula": "Br2", "face": "C54-TiSi₂(131)", "about": "Part of a network of reactions for the thermal atomic layer deposition of TiSi2 on itself. The slab was cut from the crystal at rev-vdW-DF2's lattice (a = 4.805, b = 8.267, c = 8.541 Å), and is 7.5 Å thick, with its lowest 50% of atoms held and Si and Ti outermost. In rev-vdW-DF2 its surface energy is 10% above that of the lowest face that was tried, (111), at chemical potentials midway between those of the film's equilibria with its two neighbouring solids. In rev-vdW-DF2's tests of this slab with Cl, CO and an adatom, a finer k-mesh than the energies' moved an energy of adsorption by up to 0.01 eV (0.8%), a wider cell (where the site was the same) by 0.008 eV (0.5%), and more held layers by 0.01 eV (0.7%), where the percentages are of those energies' mean size. By rev-vdW-DF2's static energies this ending would take up more Si even at the film's Si-poor limit, so a lone fragment here binds to a face that would probably be partly covered. The film is taken to be this form of the crystal, though it may grow in another, or be amorphous.", "method": "Plane-wave PAW DFT. rev-vdW-DF2 made the structures and vibrations, from starts that learned potentials proposed, and r²SCAN+rVV10, optB88-vdW and RPBE are single points on those structures. optB88-vdW is close kin to rev-vdW-DF2, so their agreement shows little, and RPBE has no dispersion, so it binds large fragments too weakly. A star marks what is adsorbed. Each fragment is alone in its cell on a clean face, where a film that grows is crowded and rough. Energies are electronic, with no zero-point energy unless they say so. The slab is Ti24Si48, with its lowest 36 atoms held, in a cell of 1.11 nm² by 22.5 Å, with a dipole correction. Its k-mesh is 2×2 shifted for structures and 3×3 shifted for energies, which are extrapolated from a Gaussian smearing of 0.2 eV. Each energy had a search for lower electronic states. rev-vdW-DF2's also tested for a magnet, and the other methods have spin only where it found one. Free molecules and solids were relaxed in rev-vdW-DF2 too, in cells and meshes of their own, and each method has one cutoff for them and the slab. Atoms count as bonded within 1.22 times the sum of their covalent radii plus 0.1 Å, and hollows of different stacking aren't told apart. Wavenumbers are with the slab held still, so by the reduced mass the stretch of a bond to one of its atoms is too low, by up to about half where that atom is much the lighter.", "search": "The learned potential PET-MAD relaxed 40 starts, which were made by docking it at random sites. Another learned potential relaxed 48 more starts. DFT relaxed 2 of the proposed structures.", "known_errors": ["Against 9 binding energies of H, O and small molecules on Ru, Rh and Ir, derived from measurements, the mean absolute error was 0.33 eV (29% of the mean size) in rev-vdW-DF2, 0.49 (43%) in r²SCAN+rVV10, 0.33 (29%) in optB88-vdW and 0.29 (25%) in RPBE. In rev-vdW-DF2, all of them were too strong. RPBE's error is mostly that of NH₃ and two alkanes, which it binds too weakly or not at all. In rev-vdW-DF2, 7 differences between them of over 0.2 eV (0.61 on average) were 25% off, and 100% had the right sign. So rev-vdW-DF2 missed our pass mark (0.2 eV and 25%, with differences under 50% off and 85% right in sign). Trends between faces are barely tested. No measured case had a halogen, a precursor or a large ligand, or was on Mo or a compound.", "A random 75 early fragments were searched again, about three times as hard and from another seed. In rev-vdW-DF2 that found a state over 0.1 eV lower (3% of a mean formation energy) in 6 of them, by at most 0.8 eV. The larger ones among them had had about 50 to 65 starts on PET-MAD, where later ones have 112."], "first_starts_that_became_something_else_on_PET-MAD": {"2 Br*": 40}, "outcome": "No minimum was found in which it stays whole. In rev-vdW-DF2 the lowest of its starts relaxed to 2 Br*.", "run_times": ["a search for a fragment's poses with the learned potential PET-MAD (74 atoms): 140 s on 16 vCPUs (AMD EPYC).", "relaxations with a learned potential, and not DFT (74 atoms): 8 s on one shared H100.", "rev-vdW-DF2 relaxation of a slab, 3 runs (72 to 74 atoms): 31 to 135 s each on 16 vCPUs (AMD EPYC, Intel Xeon).", "rev-vdW-DF2 single point on a slab, with a search for lower electronic states, 2 runs (72 atoms): 17 to 180 s each on 16 vCPUs (AMD EPYC, Intel Xeon).", "r²SCAN+rVV10 single point on a slab, with a search for lower electronic states (72 atoms): 97 s on 16 vCPUs (AMD EPYC).", "optB88-vdW single point on a slab, with a search for lower electronic states (72 atoms): 41 s on 16 vCPUs (AMD EPYC).", "RPBE single point on a slab, with a search for lower electronic states (72 atoms): 38 s on 16 vCPUs (Intel Xeon)."]}